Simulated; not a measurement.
{"film": "amorphous In–Ga–Zn oxide (In:Ga:Zn = 1:4:1)", "defect": "one H in an oxygen vacancy", "method": "Plane-wave PAW DFT in VASP 6.6.1, with the potentials In_d, Ga_d_GW, Zn, O and H, at 450 eV, in a periodic amorphous cell of about 72 metal atoms, made self-consistent at the one k-point (¼, ¼, ¼). Each run begins with a rough one in PBEsol, which in a charged cell gives a BRMIX warning, as it starts from neutral atoms. Every run is a single point at a structure that r²SCAN relaxed in our DFT code, in a cell that a learned potential had quenched. A defect's structure is a minimum from a search about one site. It needn't be the lowest there, nor its charge the stable one. The cell has one defect for about 100 O, and a uniform background cancels any charge. Its O are matched to the perfect film's by the least movement, which also names any vacant site, and a distance from the defect is from the nearest of that site and its H. r²SCAN and LAK are meta-GGAs, and HSE06 is a screened hybrid. A hyperfine coupling, as ESR or ENDOR sees it, is between the cell's one unpaired electron and a nucleus, with the atoms at rest, scalar relativity and no spin–orbit coupling. It has an isotropic (Fermi contact) part and a dipolar one, and its principal values include both. The core's polarisation is included for O, and left out for the metals. The nuclear g-factors are 5.586 for ¹H, −0.758 for ¹⁷O, 1.231 for ¹¹⁵In, 1.344 for ⁶⁹Ga and 0.350 for ⁶⁷Zn, from PySCF's table. An atom's spin is that within its own sphere, so the atoms' spins add up to less than one, and H's small sphere holds only about 37% of a neutral H atom's. The spread is the share of the atoms over which the spin lies, by the participation ratio of their spins' sizes. The pattern's standard deviation is that in field of all the ESR lines together, resolved splittings included, from the couplings of all the cell's In, Ga and H, taken as those isotopes, over all directions, at a g of 2 and in a much greater field. It isn't one line's width, and where one nucleus gives most of it, ESR may see separate lines. In, Ga and Zn count as bonded to O within 2.65, 2.35 and 2.5 Å, and to H within 2.45, 2.2 and 2.25, and H to O within 1.3.", "film's_making": "The film is modelled by 8 cubic, periodic and stoichiometric cells of 174 atoms, with no surface and no hydrogen of their own. A learned potential cooled each from a melt, at 10 K/ps from 1,900 to 700 K, at no pressure. r²SCAN relaxed the cells to zero pressure, though a cube keeps a shear stress of about 1 GPa, and aged them: it put a vacancy (neutral, and +2) or a proton at each O, or a hydride beside each metal atom, relaxed, undid that and relaxed again, and kept any form that was over 0.04 eV lower with no O–O or metal–metal bond. A wider search can still find lower ones. A sputtered or ALD film isn't made so, and its structure may differ.", "known_errors": "Such a form is almost never the stable one, and many sites have none. Of about 2,100, 99% lay over the mean of the two neighbouring charges in HSE06, and a neutral H atom by 1.7 to 3.2 eV. In eight small radicals in r²SCAN, each element's largest principal values were on average within 3% of those of PySCF with all electrons. In another, whose spin lies in a p orbital of O, r²SCAN's isotropic part there was 50% too large, and HSE06's 4%. At a Zn with spin in its d shell, the core's term that is left out can exceed the isotropic coupling. In six defects' cells in r²SCAN, four k-points moved the largest isotropic coupling by at most 3%, though in three the gap closed, so a larger cell, which wasn't tried, might not hold the electron so. LAK's and HSE06's values are at r²SCAN's structure, and would differ at their own. No second code has repeated a film.", "lab_check": "Against the largest principal values at ten nuclei, of interstitial Zn in ZnSe, H in CaF₂, muonium in MgO and the radicals ZnH, GaO and InO, HSE06's median miss was 5%, with eight within 30%, which passes our bars of 15% and three quarters. r²SCAN's was 5%, and LAK's 6%. But the only Ga and In among them, in GaO and InO, were 46 and 68% too small in HSE06, 30 and 44% in r²SCAN, and 10 and 12% in LAK. We found no measured coupling of a vacancy, or in a film.", "series": "Hyperfine couplings: single H atoms in oxygen vacancies in amorphous In–Ga–Zn oxide (In:Ga:Zn = 1:4:1)", "cell": {"name": "cell 6, site 136", "atoms_with_no_defect": "In12 Ga48 Zn12 O102", "side_Å": 13.08, "film's_density_g/cm³": 5.53}, "charge": "0", "hydrogen_is": "H on metal", "metals_about_the_vacant_site_in_the_perfect_film": "InGaZn", "atoms_within_4_Å_of_the_defect_or_described_below,_by_their_numbers_in_this_cell,_xyz_in_Å": "the vacant site: 0.60 -0.08 -0.46; H 173: 0.00 0.00 0.00; Zn 71: -1.26 -0.97 -0.60; Ga 57: 1.36 -0.91 -1.80; In 3: 1.82 0.15 0.90; O 85: -0.03 -2.06 -1.68; O 134: -1.74 -0.24 2.07; O 86: 1.27 0.40 -3.08; O 130: -1.60 2.25 0.48; O 94: -2.17 0.21 -1.90; O 77: 1.51 2.31 0.95; O 82: 1.12 -0.68 2.70; O 104: 3.09 -1.82 0.70; Ga 46: -0.01 3.20 0.58; Ga 50: -2.14 1.52 2.06; O 112: 2.88 -1.95 -2.12; O 74: -2.71 -2.02 0.08; In 10: -1.86 2.27 -1.71; O 89: -0.19 -3.41 0.78; Ga 47: -0.53 -1.23 3.32; Zn 62: 1.71 -3.20 0.92; O 109: -0.20 3.54 -1.22; Zn 66: 2.32 2.04 -3.11; Ga 16: 4.21 -1.38 -0.94; O 146: 4.43 0.33 -0.04; Ga 55: -3.07 -1.57 1.83; In 2: 2.37 -3.90 -2.66", "about_this_form": ["In r²SCAN this form's highest filled level lies over the conduction edge or within 0.3 eV of it, so in a larger cell the band may take its electrons."], "electrons": "one more than O²⁻, OH⁻, H⁻ and H₂ need", "spin's_spread": {"r²SCAN": 0.052, "LAK": 0.051, "HSE06": 0.047}, "atom_with_the_most_spin_in_its_sphere": {"r²SCAN": "Ga 57", "LAK": "Ga 57", "HSE06": "Ga 57"}, "nuclei,_which_are_any_H_and_the_atoms_with_the_most_spin_or_contact_density": [{"nucleus": "¹H of atom 173", "neighbours_(and_how_many_O_each_metal_has)": "Zn at 1.70 Å (3 O), In at 2.04 Å (4 O); nearest O at 2.66 and 2.71 Å", "spin_in_s,_p_and_d": {"r²SCAN": "0.076 0.002 0.000", "LAK": "0.071 0.002 0.000", "HSE06": "0.073 0.002 0.000"}, "isotropic_coupling_MHz": {"r²SCAN": 299, "LAK": 280, "HSE06": 282}, "principal_values_MHz": {"r²SCAN": [295, 296, 307], "LAK": [275, 277, 288], "HSE06": [277, 279, 290]}}, {"nucleus": "⁶⁹Ga of atom 57", "neighbours": "O at 1.81, 1.83 and 1.88 Å; nearest metal Zn at 2.88 Å", "from_the_defect_Å": 1.75, "in_the_perfect_film": "O at 1.82, 1.83, 1.85 and 1.89 Å; nearest metal Zn at 2.71 Å", "moved_from_there_Å": 0.39, "spin_in_s,_p_and_d": {"r²SCAN": "0.061 0.075 0.009", "LAK": "0.063 0.078 0.009", "HSE06": "0.060 0.076 0.011"}, "isotropic_coupling_MHz": {"r²SCAN": 1175, "LAK": 1219, "HSE06": 1143}, "principal_values_MHz": {"r²SCAN": [1124, 1126, 1276], "LAK": [1162, 1164, 1331], "HSE06": [1091, 1092, 1245]}}, {"nucleus": "¹¹⁵In of atom 3", "neighbours": "O at 2.10, 2.18, 2.32 and 2.35 Å; H at 2.04 Å; nearest metal Ga at 2.95 Å", "from_the_defect_Å": 1.84, "in_the_perfect_film": "O at 2.04, 2.08, 2.16, 2.24, 2.30 and 2.61 Å; nearest metal Zn at 3.09 Å", "moved_from_there_Å": 0.19, "spin_in_s,_p_and_d": {"r²SCAN": "0.055 0.040 0.009", "LAK": "0.056 0.045 0.008", "HSE06": "0.066 0.043 0.010"}, "isotropic_coupling_MHz": {"r²SCAN": 1721, "LAK": 1593, "HSE06": 1879}, "principal_values_MHz": {"r²SCAN": [1663, 1674, 1825], "LAK": [1530, 1543, 1706], "HSE06": [1817, 1828, 1994]}}, {"nucleus": "⁶⁷Zn of atom 71", "neighbours": "O at 1.92, 1.96 and 1.98 Å; H at 1.70 Å; nearest metal Ga at 2.88 Å", "from_the_defect_Å": 1.7, "in_the_perfect_film": "O at 1.94, 2.00, 2.03 and 2.03 Å; nearest metal Ga at 2.71 Å", "moved_from_there_Å": 0.11, "spin_in_s,_p_and_d": {"r²SCAN": "0.023 0.030 0.010", "LAK": "0.023 0.029 0.009", "HSE06": "0.024 0.030 0.008"}, "isotropic_coupling_MHz": {"r²SCAN": 104, "LAK": 96, "HSE06": 102}, "principal_values_MHz": {"r²SCAN": [97, 98, 116], "LAK": [90, 90, 108], "HSE06": [96, 97, 114]}}, {"nucleus": "¹⁷O of atom 104", "neighbours_(and_how_many_O_each_metal_has)": "Zn at 1.97 Å (4 O), Zn at 2.00 Å (5 O), Ga at 2.03 Å (5 O), In at 2.35 Å (4 O)", "from_the_defect_Å": 3.25, "in_the_perfect_film": "Zn at 1.97 Å (4 O), Zn at 2.01 Å (5 O), Ga at 2.01 Å (5 O), In at 2.30 Å (6 O)", "moved_from_there_Å": 0.08, "spin_in_s,_p_and_d": {"r²SCAN": "0.007 0.048 0.000", "LAK": "0.007 0.049 0.000", "HSE06": "0.008 0.048 0.000"}, "isotropic_coupling_MHz": {"r²SCAN": -62.9, "LAK": -63.4, "HSE06": -65.8}, "principal_values_MHz": {"r²SCAN": [-53.4, -53.5, -81.8], "LAK": [-54.2, -54.4, -81.4], "HSE06": [-55.8, -56.0, -85.5]}}, {"nucleus": "¹⁷O of atom 112", "neighbours_(and_how_many_O_each_metal_has)": "Ga at 1.86 Å (5 O), Ga at 1.88 Å (3 O), In at 2.08 Å (5 O)", "from_the_defect_Å": 3.38, "in_the_perfect_film": "Ga at 1.87 Å (5 O), Ga at 1.89 Å (4 O), In at 2.10 Å (5 O)", "moved_from_there_Å": 0.2, "spin_in_s,_p_and_d": {"r²SCAN": "0.005 0.037 0.000", "LAK": "0.005 0.039 0.000", "HSE06": "0.005 0.035 0.000"}, "isotropic_coupling_MHz": {"r²SCAN": -43.4, "LAK": -44.9, "HSE06": -42.2}, "principal_values_MHz": {"r²SCAN": [-35.5, -35.7, -58.9], "LAK": [-37.1, -37.4, -60.1], "HSE06": [-34.3, -34.6, -57.7]}}, {"nucleus": "¹¹⁵In of atom 2", "neighbours": "O at 2.03, 2.08, 2.11, 2.13 and 2.16 Å; nearest metal Ga at 2.85 Å", "from_the_defect_Å": 4.74, "in_the_perfect_film": "O at 2.03, 2.10, 2.10, 2.14 and 2.18 Å; nearest metal Ga at 2.87 Å", "moved_from_there_Å": 0.03, "spin_in_s,_p_and_d": {"r²SCAN": "0.003 0.002 0.001", "LAK": "0.003 0.002 0.001", "HSE06": "0.003 0.002 0.001"}, "isotropic_coupling_MHz": {"r²SCAN": 92.1, "LAK": 80.5, "HSE06": 79.0}, "principal_values_MHz": {"r²SCAN": [89.3, 89.8, 97.2], "LAK": [77.6, 78.1, 85.8], "HSE06": [76.2, 76.7, 84.0]}}], "ESR_pattern's_standard_deviation_mT": {"whole": {"r²SCAN": 183.3, "LAK": 171.1, "HSE06": 198.6}, "without_the_nucleus_that_adds_most": {"r²SCAN": 48.4, "LAK": 49.8, "HSE06": 46.8}}, "run_times": ["r²SCAN single point with spin, and hyperfine couplings, in VASP (174 atoms): 1,722 s on 16 vCPUs (Intel Xeon).", "LAK single point with spin, and hyperfine couplings, in VASP (174 atoms): 1,914 s on 16 vCPUs (Intel Xeon).", "HSE06 single point with spin, and hyperfine couplings, in VASP (174 atoms): 3,741 s on 32 vCPUs (AMD EPYC)."]}